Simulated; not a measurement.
{"formula": "TiCoPt", "space_group": "Cmcm", "property": "orbital make-up of the electronic states", "method": {"name": "r²SCAN, with Löwdin's projections of the states", "program": "our DFT code", "known_error": "In our tests on 61 crystals, our DFT code and VASP agreed within 0.05 eV on a centre and 1 point on a share nine times in ten, but another choice of orbitals often changes a share by 10 to 60% of itself, and typically moves a centre by 0.1 eV, or by 0.3 for an early metal's d and 0.7 for a metal's p."}, "notes": ["Our DFT code projects the states on free atoms' orbitals, made orthogonal by Löwdin's method, and our own script averages over energy, so counts and shares are approximate.", "A shell's centre is the mean energy of the middle 80% of its filled states, over all its element's atoms, and its marks are the means around their 10% and 90% points. Its count includes its share of the bonds, so a formally empty shell has one too.", "Energies are from the Fermi level, and states are counted down to −12 eV, or −17 for Ti 3d. A shell may have gaps between its marks, so its centre is a mean and needn't be a level. Weight in a distant band can pull a mark far out, and the centre too.", "Densities of states are of both spins, and are converged to about 5%, except beside narrow peaks and in dips. Those at the Fermi level are averaged over about 0.1 eV, so beside a steep edge they take in its tail.", "The rest of the states lies in shells that aren't named, such as most elements' outer s, or in no orbital, as between the atoms. Most metals' empty p shells aren't projected on, so their neighbours' counts and shares take in part of that weight.", "These states are calculated without spin–orbit coupling, which would split Pt 5d.", "The remaining notes are on the crystal's structure and ground state.", "r²SCAN puts the magnetic metals Cr, Fe and Co too low in energy beside many of their compounds, so one that has been made can seem unstable, most of all where that element is among its competing phases.", "r²SCAN can give a metal moments that are too large, or that the real one lacks, and can choose the wrong order."], "values": {"filled_shells": {"Ti 3d": {"electrons_per_atom": 2.9, "centre_eV": -2.45, "lower_mark_eV": -5.5, "upper_mark_eV": -0.5}, "Co 3d": {"electrons_per_atom": 7.8, "centre_eV": -2.19, "lower_mark_eV": -4.3, "upper_mark_eV": -0.7}, "Pt 5d": {"electrons_per_atom": 8.9, "centre_eV": -4.16, "lower_mark_eV": -5.7, "upper_mark_eV": -1.7}}, "states_at_the_fermi_level_per_eV_per_atom": 0.54, "mean_states_per_eV_per_atom_in_ranges_from_the_fermi_level": {"−1.5 to 0 eV": 1.09, "−0.3 to 0 eV": 0.61, "0 to 0.3 eV": 0.68, "0 to 1.5 eV": 0.85}, "shares_at_the_fermi_level_percent": {"Co 3d": 35, "Ti 3d": 30, "Pt 5d": 13, "the rest": 22}, "states_at_the_fermi_level_per_eV_per_atom_of_its_element": {"Ti 3d": 0.49, "Co 3d": 0.58, "Pt 5d": 0.21}}, "structure": {"cell": {"a": 3.725, "b": 11.405, "c": 3.883}, "sites": [["Ti", "4c", 0, 0.1049, 0.25], ["Co", "4c", 0, 0.7485, 0.25], ["Pt", "4c", 0, 0.4129, 0.25]], "relaxed_in": "r²SCAN", "starting_structure": "a calculated one from the Alexandria database"}, "ground_state": {"method": "r²SCAN", "program": "our DFT code", "energy_above_hull_meV_per_atom": 59, "magnetic_order": "antiferromagnetic"}, "notes_on_the_results": {"notes": ["Within 1.5 eV of the Fermi level the density of states, per eV and atom and averaged over about 0.1 eV, is highest (1.57) at −1.20 eV. It stays above half of that from −2.98 to −0.43 eV, which reaches beyond those 1.5 eV. Within 1.5 eV of the Fermi level it is lowest (0.54) at the Fermi level."]}, "run_times": {"this_property": ["Our DFT code, r²SCAN single point with density of states (12 atoms, 270 k-points, 1,836-point k-mesh for the density of states, spin-polarised): 54 s on 16 vCPUs (AMD EPYC)."]}}